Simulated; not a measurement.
{"formula": "Pb2MgBr6", "space_group": "C2/m", "property": "Bader charges", "method": {"name": "r²SCAN+rVV10, with Bader's analysis of the density", "program": "our DFT code", "known_error": "In our tests on over 100 crystals, our DFT code's and VASP's mean charges of an element differed by 0.01 e in the median, and by about 0.3 e at most, in perchlorates, where our DFT code's match a calculation with all the electrons."}, "notes": ["Sites are numbered by element in the order of the structure's list, and are given only where an element's atoms differ by 0.05 e or more.", "A Bader charge is not an oxidation state: in a salt it's usually smaller, and in an alloy it also counts how the atoms share the space.", "Our own script averages the atoms' charges, and gives any maximum of the density on a bond between two like atoms of a non-metal or metalloid to those atoms.", "The values leave out spin–orbit coupling.", "The remaining notes are on the crystal's structure and ground state.", "Without spin–orbit coupling, the gap in r²SCAN+rVV10 of a halide of Tl or Pb is typically about 10% too narrow.", "With spin–orbit coupling a gap in r²SCAN+rVV10 is usually too narrow, so it needn't be nearer the real one than the gap without."], "caution": "The crystal's structure or ground state is in some doubt; see the notes after the results.", "structure": {"cell": {"a": 15.21, "b": 4.074, "c": 8.636, "beta": 88.85}, "sites": [["Pb", "4i", 0.3791, 0, 0.6077], ["Mg", "2a", 0, 0, 0], ["Br", "4i", -0.0352, 0, 0.3041], ["Br", "4i", 0.2506, 0, 0.3148], ["Br", "4i", 0.385, 0, 0.9538]], "relaxed_in": "r²SCAN+rVV10", "starting_structure": "a calculated one from the Alexandria database"}, "values": {"mean_charges_e": {"Pb": 1.18, "Mg": 1.72, "Br": -0.68}, "charges_of_unlike_sites_e": {"Br1": -0.73, "Br2": -0.56, "Br3": -0.75}, "mean_basin_volumes_Å3": {"Pb": 24.1, "Mg": 6.1, "Br": 35.3}}, "ground_state": {"method": "r²SCAN+rVV10", "program": "our DFT code", "energy_above_hull_meV_per_atom": 27, "magnetic_order": "none"}, "notes_on_the_results": {"notes": ["The remaining notes are on the crystal's structure and ground state.", "The crystal's relaxation moved far from the starting structure."]}, "run_times": {"this_property": ["Our DFT code, r²SCAN+rVV10 single point with Bader charges (9 atoms, 162 k-points): 9 s on 16 vCPUs (Intel Xeon)."]}}